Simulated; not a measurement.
{"material": "amorphous Al₆₈Ba₃₂ oxide", "family": "silicate glasses and oxynitrides", "design": {"base": "Al", "second": "Ba", "second_percent": 32, "third": null, "third_percent": 0, "fourth": null, "fourth_percent": 0, "nitrogen": 0}, "nominal_atomic_percent": {"Al": 29.06, "Ba": 13.68, "O": 57.26}, "method": "One cell of this glass, which learned potentials quenched from the melt and DFT then relaxed. One cell's values scatter about the glass's. Springs kept the hot anions from pairing. So fast a quench leaves more disorder than a real glass has, and the composition may really crystallise or unmix. VASP then calculated the cells in r²SCAN+rVV10 at one k-point, without spin. A cell counts as relaxed if no force is over 0.15 eV/Å. A learned potential proposes how the ions follow a strain or a field, and directions in which it slides are pinned. That can leave one cell's modulus a fifth too high. The moduli are Voigt's averages, an upper bound. Neighbours are counted within 1.32 times the cation's usual distance to its three nearest anions, and their means are over the cations. The mean bond length averages each kind of bond's median. The formation energy is from the elements' crystals and molecules, whose runs had their own cutoff and k-meshes, with no correction. The electrons' responses are plain r²SCAN's. The spectrum is of independent electrons on a finer mesh, with the empty bands raised by HSE06's shift. Tauc's line is fitted where α is 30,000 to 200,000 per cm, and no gap is given where it ends well below the cells' lowest transitions. The index is at 633 nm, from ε∞ in a finite field, with that spectrum's dispersion.", "check_against_measurements": {"summary": "Against measurements on dense films and bulk glasses of oxides and oxynitrides, this method's mean error, and its root-mean-square error in a change, were: density 1% low and 5% (45 cases); Young's modulus 18% low and 21% (29 cases); index 1% high and 3% (34 cases); dielectric constant κ 3% low and 37% (76 cases); Tauc gap 13% low and 23% (31 cases, and 1 with no value). Over amorphous materials of all sorts, they were 1% high and 2% for 50 bond lengths, and 1% high and 13% for 53 coordination numbers. No formation energy or thermal conductivity was compared.", "properties": {"density": {"bar": "met", "least_change_taken_as_resolved": "12%"}, "Young's modulus": {"bar": "missed, with an error in a change of 21% (23% among films), against a bar of 11% and 64% for predicting no change", "least_change_taken_as_resolved": "26%"}, "refractive index": {"bar": "missed, with an error in a change of 4.1% among films, against a bar of 3.5% and 19% for predicting no change", "least_change_taken_as_resolved": "7%"}, "dielectric constant κ": {"bar": "missed, with an error in a change of 37% (45% among films), against a bar of 15% and 90% for predicting no change", "least_change_taken_as_resolved": "45%"}, "Tauc gap": {"bar": "missed, with an error in a change of 23%, against a bar of 9% and 39% for predicting no change", "least_change_taken_as_resolved": "26%"}, "mean bond length": {"bar": "missed, with an error in a change of 2.7% among films, against a bar of 2% and 22% for predicting no change", "least_change_taken_as_resolved": "4%"}, "mean coordination number": {"bar": "missed, with an error in a change of 13% (15% among films), against a bar of 10% and 69% for predicting no change", "least_change_taken_as_resolved": "17%"}}}, "atoms_in_the_cell": {"Al": 30, "Ba": 14, "O": 59}, "density_g_per_cm3": 4.037, "youngs_modulus_gpa": 79.68, "mean_coordination": 5.159, "mean_bond_length_angstrom": 2.242, "formation_energy_ev_per_atom": -3.262, "static_dielectric_constant": 11.124, "refractive_index": 1.712, "tauc_gap_ev": 5.471, "bulk_modulus_gpa": 53.585, "shear_modulus_gpa": 31.817, "electronic_dielectric_constant": 2.872, "hse06_gap_between_levels_at_gamma_ev": 4.817, "failures": [], "structure_from_the_learned_potential": {"cubic_cell_side_angstrom": 11.56, "positions_angstrom": {"Al": [[3.248, 8.976, 10.196], [4.127, 4.671, 2.275], [1.624, 1.472, 7.804], [6.791, 2.517, 10.437], [7.756, 5.587, 5.896], [1.789, 5.354, 4.388], [0.002, 7.903, 0.698], [2.614, 3.82, 6.728], [0.316, 3.963, 8.913], [2.539, 7.725, 6.816], [9.688, 10.032, 7.267], [5.429, 1.916, 1.715], [4.962, 6.207, 6.829], [2.727, 6.713, 0.931], [7.458, 5.431, 2.787], [9.212, 3.762, 7.65], [11.176, 1.256, 2.158], [0.147, 5.687, 6.443], [7.072, 5.236, 8.762], [9.464, 6.977, 7.874], [4.035, 11.331, 3.532], [8.332, 2.795, 1.502], [8.353, 8.437, 1.392], [7.661, 1.131, 7.391], [2.557, 9.576, 1.509], [9.572, 8.744, 10.313], [0.83, 7.118, 9.248], [1.215, 10.092, 8.208], [1.926, 1.947, 4.669], [11.054, 10.64, 0.905]], "Ba": [[6.018, 6.457, 0.072], [7.528, 11.288, 3.87], [6.557, 8.827, 7.848], [3.482, 5.035, 9.622], [6.049, 10.737, 11.493], [10.231, 3.099, 4.695], [9.908, 7.435, 4.17], [2.549, 1.05, 11.121], [4.325, 11.437, 6.865], [5.016, 7.853, 3.823], [10.004, 1.015, 9.746], [5.428, 3.187, 4.964], [9.965, 5.198, 11.272], [0.521, 10.639, 4.757]], "O": [[8.18, 4.558, 1.469], [2.582, 10.547, 2.936], [2.292, 3.681, 4.988], [4.708, 9.496, 9.353], [7.429, 9.811, 1.852], [4.255, 7.75, 6.416], [6.079, 5.923, 5.54], [8.26, 5.01, 4.31], [3.69, 5.225, 0.685], [5.721, 5.324, 2.624], [0.732, 1.731, 3.417], [0.814, 9.436, 1.031], [2.148, 11.544, 8.566], [8.276, 2.311, 11.383], [3.332, 8.06, 1.9], [0.182, 0.729, 0.543], [8.579, 6.075, 9.116], [7.078, 1.516, 9.027], [1.895, 9.362, 6.736], [11.252, 6.932, 7.741], [0.921, 2.34, 9.192], [8.262, 11.022, 7.559], [9.876, 9.569, 5.598], [3.121, 2.36, 7.51], [9.114, 2.134, 7.052], [7.551, 4.387, 7.276], [1.018, 1.395, 6.13], [3.981, 4.811, 6.902], [1.008, 4.338, 7.301], [8.413, 7.113, 6.459], [5.764, 6.342, 8.417], [6.511, 4.245, 10.074], [4.247, 2.965, 2.44], [1.533, 8.943, 9.515], [11.156, 10.697, 7.947], [1.703, 6.571, 5.722], [10.543, 11.18, 2.518], [2.991, 5.621, 3.216], [8.124, 8.168, 11.187], [7.695, 7.14, 2.421], [4.973, 0.28, 2.129], [5.47, 1.912, 11.487], [3.421, 1.055, 4.612], [5.102, 10.365, 4.551], [10.997, 7.645, 10.543], [10.151, 3.699, 9.12], [3.333, 7.365, 10.911], [7.021, 2.136, 2.481], [0.988, 6.567, 1.079], [2.342, 6.868, 8.316], [10.013, 10.25, 11.099], [10.001, 4.983, 6.649], [9.903, 2.437, 2.184], [10.092, 8.15, 1.62], [6.484, 1.208, 6.115], [9.287, 8.691, 8.532], [0.77, 5.349, 9.872], [0.028, 5.292, 4.591], [3.256, 10.188, 11.559]]}}, "structure_relaxed_by_dft": {"cubic_cell_side_angstrom": 11.478, "positions_angstrom": {"Al": [[3.216, 8.897, 10.125], [4.063, 4.584, 2.24], [1.621, 1.47, 7.737], [6.685, 2.486, 10.356], [7.743, 5.529, 5.862], [1.747, 5.331, 4.304], [11.474, 7.85, 0.699], [2.61, 3.809, 6.652], [0.325, 3.942, 8.861], [2.531, 7.681, 6.741], [9.603, 9.982, 7.221], [5.373, 1.864, 1.726], [4.945, 6.186, 6.777], [2.689, 6.602, 0.966], [7.373, 5.361, 2.777], [9.15, 3.733, 7.625], [11.113, 1.302, 2.101], [0.146, 5.651, 6.388], [7.016, 5.203, 8.725], [9.405, 6.931, 7.844], [4.043, 11.221, 3.562], [8.252, 2.775, 1.466], [8.26, 8.365, 1.4], [7.599, 1.134, 7.34], [2.555, 9.505, 1.51], [9.48, 8.676, 10.248], [0.853, 7.076, 9.189], [1.208, 10.03, 8.142], [1.948, 1.949, 4.607], [10.968, 10.588, 0.905]], "Ba": [[5.95, 6.428, 0.067], [7.525, 11.211, 3.876], [6.508, 8.777, 7.739], [3.473, 4.947, 9.536], [6.024, 10.636, 11.397], [10.174, 3.041, 4.669], [9.837, 7.405, 4.147], [2.592, 1.086, 11.012], [4.357, 11.38, 6.878], [5.03, 7.822, 3.773], [9.947, 1.003, 9.669], [5.436, 3.192, 4.935], [9.974, 5.14, 11.286], [0.529, 10.574, 4.717]], "O": [[8.047, 4.531, 1.405], [2.594, 10.423, 2.974], [2.302, 3.682, 4.914], [4.668, 9.429, 9.273], [7.33, 9.722, 1.883], [4.244, 7.725, 6.349], [6.078, 5.914, 5.499], [8.203, 4.91, 4.274], [3.674, 5.128, 0.637], [5.636, 5.239, 2.651], [0.764, 1.747, 3.352], [0.802, 9.377, 1.064], [2.157, 11.466, 8.501], [8.166, 2.227, 11.289], [3.335, 7.984, 1.869], [0.205, 0.737, 0.508], [8.527, 6.026, 9.087], [6.91, 1.514, 8.923], [1.87, 9.307, 6.668], [11.186, 6.891, 7.684], [0.947, 2.331, 9.143], [8.182, 10.952, 7.566], [9.738, 9.577, 5.528], [3.123, 2.356, 7.45], [9.071, 2.104, 7.033], [7.489, 4.344, 7.244], [1.006, 1.426, 6.065], [3.985, 4.782, 6.828], [1.012, 4.313, 7.249], [8.38, 7.068, 6.416], [5.722, 6.32, 8.374], [6.413, 4.211, 10.016], [4.163, 2.884, 2.445], [1.506, 8.883, 9.448], [11.079, 10.65, 7.87], [1.696, 6.53, 5.648], [10.44, 11.167, 2.499], [2.875, 5.584, 3.055], [8.016, 8.135, 11.113], [7.607, 7.073, 2.437], [4.963, 0.226, 2.144], [5.374, 1.879, 11.415], [3.425, 1.032, 4.62], [5.122, 10.277, 4.588], [10.908, 7.588, 10.471], [10.085, 3.674, 9.092], [3.254, 7.282, 10.836], [6.968, 2.118, 2.479], [0.941, 6.487, 1.09], [2.355, 6.822, 8.238], [9.929, 10.182, 11.029], [9.923, 4.938, 6.606], [9.866, 2.514, 2.097], [9.994, 8.076, 1.607], [6.495, 1.207, 6.005], [9.222, 8.643, 8.472], [0.791, 5.317, 9.816], [11.472, 5.25, 4.546], [3.238, 10.12, 0.0]]}}, "run_times": ["melt and quench on the learned potential PET-MAD-S 1.6 (with VASP's single points, to correct its pressure), 6 runs (98 to 103 atoms): 4,924 to 9,856 s each on 4 vCPUs (AMD EPYC).", "r²SCAN+rVV10 relaxation in VASP, 6 runs (98 to 103 atoms): 265 to 1,758 s each on 16 vCPUs (AMD EPYC, Intel Xeon).", "r²SCAN response to a field in VASP, 4 runs (103 atoms): 890 to 1,700 s each on 16 vCPUs (AMD EPYC, Intel Xeon).", "r²SCAN+rVV10 force constants in VASP, 4 runs (103 atoms): 509 to 1,014 s each on 16 vCPUs (AMD EPYC, Intel Xeon).", "r²SCAN+rVV10 elastic constants in VASP, 6 runs (98 to 103 atoms): 784 to 1,134 s each on 16 vCPUs (AMD EPYC, Intel Xeon).", "HSE06 levels in VASP, 4 runs (103 atoms): 227 to 502 s each on 16 vCPUs (AMD EPYC).", "r²SCAN optical spectrum in VASP, 4 runs (103 atoms): 512 to 1,144 s each on 16 vCPUs (AMD EPYC)."]}